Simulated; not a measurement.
{"formula": "NaSrCrH6", "space_group": "F-43m", "property": "magnetic ground state among collinear orders", "method": {"name": "r²SCAN", "program": "dft", "known_error": "On insulators without a U in our tests, it told rightly whether a magnet has a net moment or is an antiferromagnet in 124 of 135, missed measured ordered moments by 0.4 μB on average, and gave an order to 9 of 22 that really have none. Its competing phases and elements may have used any of our builds. Put on one zero, their energies agreed within 0.13 meV per atom in nine of ten, but about one magnetic run in fifty ended in another state."}, "notes": ["The moments are spins alone, and a site's is that within a sphere whose radius is about 0.4 of its atom's shortest bond."], "caution": "Some of these results are doubtful; see the notes after them.", "values": {"magnetic_order": "antiferromagnetic", "kind_of_order_is_decided_in_this_method": true, "net_moment_μB_per_formula_unit": 0.0, "site_moments_μB": {"Cr": [2.04, -2.04]}, "list_of_orders": [{"order": "spins opposed in 2/3 of the Cr–Cr pairs at 5.30 Å and 1/3 at 7.49 Å", "energy_meV_per_magnetic_atom": -4.5}, {"order": "the ground state's order (spins opposed in 2/3 of the Cr–Cr pairs at 5.30 Å and none at 7.49 Å)", "energy_meV_per_magnetic_atom": -4.5}, {"order": "spins opposed in half of the Cr–Cr pairs at 5.30 Å and all at 7.49 Å", "energy_meV_per_magnetic_atom": -3.4}, {"order": "parallel spins", "energy_meV_per_magnetic_atom": 0}]}, "structure": {"cell": {"a": 7.493}, "sites": [["Na", "4a", 0, 0, 0], ["Sr", "4b", 0.5, 0.5, 0.5], ["Cr", "4c", 0.25, 0.25, 0.25], ["H", "24g", 0.0214, 0.25, 0.25]], "relaxed_in": "r²SCAN", "starting_structure": "a calculated one, made by putting other elements into a structure from the Materials Project or the Crystallography Open Database and relaxing it with the learned potential PET-OMat"}, "ground_state": {"method": "r²SCAN", "program": "dft", "energy_above_hull_meV_per_atom": 0}, "notes_on_the_results": {"notes": ["By their coarse meshes of k-points, the list's energies can be several meV off.", "Spins are opposed in 2/3 of the Cr–Cr pairs at 5.30 Å and in none at 7.49 Å. The spins form alternating (100) layers, 3.7 Å apart.", "This is the lowest state found from five collinear starts. The list's distances and energies, per Cr, are from rougher runs with fewer k-points, on the structure relaxed from parallel spins. With the full k-points, and relaxed only where that promised a gain, this state lies 4.5 meV per Cr below parallel spins. Relaxing this order promised next to no gain, so its structure is the one to which the parallel start relaxed. The list leaves out the state without moments, which lies at +2785.", "Without a U, the gap in r²SCAN of a compound with moments on an open d shell can be several times too narrow."]}}